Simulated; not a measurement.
{"formula": "LiEuPSe4", "space_group": "Ama2", "property": "relaxed structure and ground state", "method": {"name": "HSEsol", "program": "our DFT code", "in_general": "The crystal is relaxed with density functional theory in our DFT code, a plane-wave PAW code, using HSEsol, a hybrid of PBEsol with a quarter of exact exchange at short range, with spin. DFT starts from a learned potential's guess (PET-MAD or PET-OMat) where that lies near the starting structure, and from the starting structure too where the guess goes far. A few collinear magnetic orders are tried wherever a moment survives, and the relaxation keeps the starting symmetry unless such an order lowers it. All this is at 0 K, for perfectly ordered crystals, without zero-point energy, spin–orbit coupling, a Hubbard U or long-range dispersion forces. Here r²SCAN relaxes each crystal first and searches its magnetic orders. HSEsol then relaxes it again on a coarser k-mesh, and its energy is corrected to the usual mesh by the change that r²SCAN shows between the two. In HSE06, where we tested it, that leaves an error of about 2 meV per atom in an insulator, and up to 20 in a metal. Where both functionals give a crystal no moments and a gap of over 0.15 eV, and r²SCAN shows that the coarser mesh displaces its structure, that is corrected in the same way.", "caveats": ["With divalent europium a hybrid's gap can depend on the code. In HSE06, on the same structures of 18 such crystals, VASP's gap was 6 to about 75% narrower than that of our DFT code, with a median of 13%. The difference was mostly about 0.2 eV, so it matters most in narrow gaps. Our DFT code is probably nearer to HSE06's own result, since its all-electron and PAW gaps agreed within 3% in three such crystals, though no independent code has confirmed that.", "HSEsol keeps HSE06's screening length, which HSE06's authors chose partly by its agreement with 13 solids' measured band gaps, and this crystal may have been among them."]}, "notes": ["Eu's 4f electrons are in the valence. Functionals often place such levels poorly, and we haven't tested HSEsol on them."], "caution": "Some of these results are doubtful; see the notes after them.", "structure": {"cell": {"a": 9.712, "b": 9.835, "c": 7.387}, "sites": [["Li", "4a", 0, 0, 0], ["Eu", "4a", 0, 0, 0.4745], ["P", "4b", 0.25, 0.2089, 0.9858], ["Se", "4b", 0.25, 0.0228, 0.1555], ["Se", "4b", 0.25, 0.3877, 0.1624], ["Se", "8c", 0.0603, 0.2084, 0.8222]], "relaxed_in": "HSEsol", "starting_structure": "a calculated one from the Materials Project", "before_relaxation": {"space_group": "Ama2", "cell": {"a": 9.713, "b": 10.012, "c": 7.593}, "sites": [["Li", "4a", 0, 0, 0], ["Eu", "4a", 0, 0, 0.4746], ["P", "4b", 0.25, 0.2159, 0.9989], ["Se", "4b", 0.25, 0.0291, 0.1695], ["Se", "4b", 0.25, 0.3995, 0.1691], ["Se", "8c", 0.0569, 0.213, 0.8348]]}}, "values": {"volume_Å3_per_atom": 25.2, "density_g_per_cm3": 4.76, "formation_energy_eV_per_atom": -1.044, "band_gap_eV": 1.48, "least_direct_gap_eV": 1.48, "magnetic_order": "antiferromagnetic", "net_spin_moment_μB_per_formula_unit": 0.0, "largest_atomic_spin_moment_μB": 6.91}, "notes_on_the_results": {"notes": ["Relaxed LiEuPSe₄: space group Ama2, 14 atoms in the primitive cell, 25.20 Å³ per atom, 4.76 g/cm³", "Neighbours: Li has 4 Se (2 at 2.50 and 2 at 2.70 Å) and 1 Eu at 3.50 Å [LiSe₄, with angles of 87, 117, 120 and 130°]. Eu has 8 Se at 3.01 to 3.39 Å and 1 Li at 3.50 Å. P has 4 Se (1 at 2.19, 2 at 2.20 and 1 at 2.22 Å). Se1 has 1 P at 2.22 Å, 2 Li at 2.70 Å and 2 Eu at 3.39 Å. Se2 has 1 P at 2.19 Å and 2 Eu at 3.01 Å. Se3 has 1 P at 2.20 Å, 1 Li at 2.50 Å and 2 Eu at 3.14 and 3.34 Å. The shortest Eu–P distance is 3.75 Å.", "Formation energy: −1.044 eV per atom, from bcc Li (space group Im-3m), distorted bcc Eu (space group Cmme, antiferromagnetic in the lowest state that our search found in HSEsol), black P (space group Cmce; measured enthalpies usually start from red P or else from white P, which lies higher) and trigonal Se (space group P3_121).", "Magnetism: undecided, since HSEsol can't rank its best parallel and opposed orders. The results here are for the one that is antiferromagnetic, with no net moment. Spins are parallel out to 4.86 Å, and opposed in all of the Eu–Eu pairs at 6.15 Å and in none at 7.39 Å. The spins form alternating (010) layers, 4.9 Å apart. The pairs that Se bridges at over 140° are Eu–Se–Eu at 6.15 Å (144°), all opposed. The moments within atomic spheres, whose radii are about 0.4 of each atom's shortest bond and so grow with it, are Eu ±6.91 μB. r²SCAN searched the magnetic orders from nine collinear starts, and its best with opposed spins was then relaxed in HSEsol, as were parallel spins. In HSEsol it lies 0.1 meV per Eu below them, which is too little to rank them. The order that can't be ranked against this one has a net moment. In r²SCAN itself, the best order with opposed spins lies 1.7 meV per Eu below parallel spins.", "r²SCAN had relaxed the crystal to 25.94 Å³ per atom.", "The first relaxation, in r²SCAN, ended with no gap, so HSEsol was also started from the starting structure. That start ended within 4 meV per atom of the first, which is too near to rank them on these k-meshes. The first one's result is given.", "Band gap (HSEsol): 1.48 eV, direct. That is in the zone of the magnetic cell, which is twice as large as the crystal's primitive cell and folds its bands. On this structure r²SCAN's gap is 0.16 eV, and direct."]}, "run_times": {"this_calculation": ["Our DFT code, r²SCAN single point, 6 runs (spin-polarised): from 13 s (14 atoms, 16 k-points) to 24 s (28 atoms, 8 k-points) on 4 vCPUs (AMD EPYC), summing to 1.9 min.", "Our DFT code, r²SCAN single point, 36 runs (spin-polarised): from 11 s (14 atoms, 96 k-points, light settings) to 79 s (28 atoms, 128 k-points) on 16 vCPUs, summing to 19 min.", "Our DFT code, r²SCAN relaxation (14 atoms, 108 k-points, spin-polarised, 6 steps): 55 s on 16 vCPUs (Intel Xeon).", "Our DFT code, r²SCAN+U single point, 15 runs (spin-polarised): from 17 s (14 atoms, 32 k-points, light settings) to 51 s (28 atoms, 8 k-points, light settings) on 4 vCPUs, summing to 7.8 min.", "Our DFT code, r²SCAN+U single point, 12 runs (spin-polarised): from 9 s (28 atoms, 12 k-points, light settings) to 42 s (28 atoms, 54 k-points) on 16 vCPUs, summing to 4.1 min.", "Our DFT code, HSEsol single point, 4 runs (28 atoms, 8 k-points, spin-polarised): 4.8 to 7.7 min each on 32 vCPUs, summing to 25 min.", "Our DFT code, HSEsol single point, 4 runs (14 atoms, 16 k-points, spin-polarised): 2.0 to 6.0 min each on 16 vCPUs, summing to 14 min.", "Our DFT code, PBEsol+U single point, 4 runs (spin-polarised): from 8 s (14 atoms, 8 k-points) to 15 s (28 atoms, 4 k-points) on 4 vCPUs (AMD EPYC), summing to 45 s.", "Our DFT code, HSEsol relaxation, 2 runs (28 atoms, 8 k-points, spin-polarised): 21 min (5 steps) and 32 min (6 steps) on 32 vCPUs (Intel Xeon).", "Our DFT code, HSEsol relaxation, 2 runs (14 atoms, 16 k-points, spin-polarised): 6.9 min (5 steps) and 21 min (7 steps) on 16 vCPUs (AMD EPYC).", "Our DFT code, r²SCAN single point with band energies, 2 runs (28 atoms, 54 k-points, spin-polarised): 48 s (bands at 4 k-points) and 2.8 min (bands at 55 k-points) on 16 vCPUs.", "Our DFT code, HSEsol single point with band energies (28 atoms, 12 k-points, bands at 2 k-points, spin-polarised): 4.8 min on 32 vCPUs (AMD EPYC).", "Together these used 63 vCPU-hours."]}}